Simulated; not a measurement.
{"formula": "Cs2KMn3F12", "space_group": "C2/c", "property": "surface energy and band edges", "of": {"face": "(2 0 -1)", "terminations": ["half a plane of F, with K at 0.24 Å beneath it as cut", "half a plane of F, with F at 0.54 Å beneath it as cut"]}, "method": {"name": "r²SCAN+U (U = 1.7 eV on Mn) on a slab", "program": "dft"}, "notes": ["The cut leaves half of one plane on each side, and a face that ends in a whole plane can have very different values.", "The cut breaks 12.9 Cs–F (3.10 to 3.65 Å), 4.3 K–F (2.64 to 3.04 Å) and 4.3 Mn–F (1.89 to 2.17 Å) bonds per nm², besides 2.1 Cs–F (3.70 Å) contacts, for the two new faces together.", "The slab's two sides differ, so its energy and stress are their means, and any pair of numbers is in the order of the terminations.", "With a U, the d or f electrons at a face may have several states, and no other was sought.", "The slab is bare and stoichiometric. A learned potential (PET-OMat) chose its cut.", "The remaining notes are on the crystal's structure and ground state.", "In our tests on five chlorides and bromides, the gap in r²SCAN with a U was up to 1.5 eV too narrow. We have tested no fluoride, whose gap may be several eV too narrow.", "r²SCAN+U can choose the wrong magnetic order, or give one to a crystal that really has none."], "caution": "Some of these results are doubtful; see the notes after them.", "structure": {"cell": {"a": 13.145, "b": 7.61, "c": 12.611, "beta": 108.52}, "sites": [["Cs", "8f", 0.1912, 0.2135, 0.3244], ["K", "4e", 0, 0.7266, 0.25], ["Mn", "4a", 0, 0, 0], ["Mn", "4b", 0, 0.5, 0], ["Mn", "4c", 0.25, 0.25, 0], ["F", "8f", 0.0116, 0.0318, 0.146], ["F", "8f", 0.0519, 0.2327, 0.533], ["F", "8f", 0.0718, 0.4621, 0.1479], ["F", "8f", 0.1246, 0.4474, 0.9616], ["F", "8f", 0.164, 0.0773, 0.0354], ["F", "8f", 0.2015, 0.1842, 0.8526]], "relaxed_in": "r²SCAN+U (U = 1.7 eV on Mn)", "starting_structure": "a calculated one from the Materials Project", "slab": {"atoms": 108, "thickness_A": 19.3, "surface_cell": {"a": 7.61, "b": 12.81, "gamma": 72.7}}}, "values": {"mean_surface_energy_J_per_m2": null, "ionisation_energy_eV": null, "electron_affinity_eV": null}, "ground_state": {"method": "r²SCAN+U", "program": "dft", "energy_above_hull_meV_per_atom": 0, "magnetic_order": "ferromagnetic", "kind_of_order_is_decided_in_this_method": false}, "notes_on_the_results": {"notes": ["Those differ slightly, which adds to the error of any difference between the runs, and can by itself fail a check.", "As cut, the slab has an electric field inside, from a polar cut or from charge that passes between its sides, and it wasn't relaxed. Another termination of this face needn't have one. Such a field tilts a slab's levels, and makes its energy depend on its thickness. So its figures are unreliable, and none is given as a value.", "The remaining notes are on the crystal's structure and ground state.", "The magnetic order is undecided, since the lowest states are too close to rank with confidence."], "on_the_method": {"known_error": "None applies, since it gives no value."}}, "run_times": {"this_property": ["The learned potential PET-OMat, first guess at the structure, which DFT may not use (36 atoms): 9 s on 4 vCPUs (AMD EPYC).", "The learned potential PET-OMat, screening and relaxations of candidate slabs, 5 runs: from 1.8 min (at most 96 atoms, 1 face) to 6.0 min (at most 200 atoms, 7 faces) on 16 vCPUs, summing to 19 min.", "r²SCAN+U single point, 22 runs (spin-polarised): from 13 s (36 atoms, 24 k-points) to 11 min (144 atoms, 6 k-points, cell with vacuum) on 16 vCPUs, summing to 61 min.", "r²SCAN+U single point, 5 runs (108 atoms, spin-polarised, cell with vacuum): from 16 min to 34 min (both of those: 40 k-points) on 32 vCPUs (Intel Xeon), summing to 1.8 h.", "r²SCAN+U relaxation in a fixed cell, 6 runs (spin-polarised): from 74 s (36 atoms, 30 k-points, 5 steps) to 18 min (108 atoms, 6 k-points, cell with vacuum, 7 steps) on 16 vCPUs, summing to 31 min.", "r²SCAN+U single point with band energies, 3 runs (spin-polarised): from 16 s (36 atoms, 15 k-points, bands at 1 k-point) to 12 min (144 atoms, 6 k-points, bands at 17 k-points, cell with vacuum) on 16 vCPUs, summing to 18 min.", "HSE06 single point with band energies (36 atoms, 15 k-points, bands at 2 k-points, spin-polarised): 74 s on 32 vCPUs (Intel Xeon).", "HSE06 single point, 2 runs (72 atoms, 2 k-points, spin-polarised, cell with vacuum): 37 to 54 min each on 32 vCPUs (Intel Xeon).", "r²SCAN+U single point (72 atoms, 9 k-points, spin-polarised, cell with vacuum): 7.8 min on 16 vCPUs (AMD EPYC).", "r²SCAN+U single point (72 atoms, 64 k-points, spin-polarised, cell with vacuum): 47 min on 32 vCPUs (Intel Xeon).", "Together these used 169 vCPU-hours.", "These runs were for 8 cuts of its faces together."]}}